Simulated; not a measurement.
{"formula": "SrIr2O6", "space_group": "P-31m", "property": "refractive index and optical absorption", "method": {"name": "r²SCAN by independent particles, moved to HSE06's gap, without excitons, local fields, phonons or spin–orbit coupling", "program": "dft", "known_error": "In our test on PbTe, whose gap spin–orbit coupling nearly closes, this method falsely made it a solar cell of 28% efficiency."}, "notes": ["Spin–orbit coupling, which is left out, may change the gap and this spectrum.", "The onsets share the error of HSE06's gap. In our one test on a magnet of a 4d or 5d metal HSE06's gap was about 2 eV wider than the measured one, and in 44 magnetic insulators of 3d metals it missed by 0.7 eV on average.", "The remaining notes are on the crystal's structure and ground state.", "The ground state's two gaps alone don't show whether spin–orbit coupling has inverted the bands.", "With spin–orbit coupling a gap in r²SCAN is usually too narrow, unless the bands are inverted, so it needn't be nearer the real one than the gap without.", "The magnetic orders were compared without spin–orbit coupling, which is strong on Ir, and can change which is lowest.", "r²SCAN can choose the wrong magnetic order, or give one to a crystal that really has none."], "caution": "Some of these results are doubtful; see the notes after them.", "values": {"refractive_index_at_long_wavelengths": 3.18, "electronic_permittivity": 10.1, "refractive_index_at_589_nm": 2.57, "refractive_index_at_589_nm_by_polarisation": {"across c": 2.9, "along c": 1.85}, "birefringence_at_long_wavelengths": 1.648, "birefringence_at_589_nm": 1.558, "abbe_number": null, "onset_of_direct_absorption_at_1_per_μm_eV": 1.37, "onset_above_band_gap_eV": 0.02, "onset_of_direct_absorption_at_10_per_μm_eV": 1.37, "direct_absorption_at_589_nm_per_μm": 48, "efficiency_of_an_ideal_solar_cell_0.5_μm_thick_by_direct_absorption_percent": 32.8}, "structure": {"cell": {"a": 5.246, "c": 5.305}, "sites": [["Sr", "1a", 0, 0, 0], ["Ir", "2d", "1/3", "2/3", 0.5], ["O", "6k", 0.3708, 0, 0.3025]], "relaxed_in": "r²SCAN", "starting_structure": "a calculated one, made by putting other elements into a structure from the Materials Project or the Crystallography Open Database and relaxing it with the learned potential PET-OMat"}, "ground_state": {"method": "r²SCAN", "program": "dft", "energy_above_hull_meV_per_atom": 13, "magnetic_order": "antiferromagnetic", "kind_of_order_is_decided_in_this_method": false}, "notes_on_the_results": {"notes": ["Spin–orbit coupling takes much of r²SCAN's gap, so this spectrum, which lacks it, may be far from the real one.", "Every transition is moved up by 0.93 eV, which makes the least direct gap 1.37 eV, as in HSE06. The band gap in HSE06 is 1.35 eV, and without phonons nothing is absorbed between the two.", "The transition across r²SCAN's least direct gap is weak: its Kane energy 2|p|²/m is 0.06 eV, as a mean over polarisations (0.07 across c and 0.02 along c). No transition at that point up to 3.0 eV higher has a mean Kane energy of 1 eV. But absorption is strong just above that gap, so the transition across the least direct gap doesn't describe the edge.", "The polarisations' onsets lie close together: their spread, from where one reaches 1 per μm to where all do, is 0.02 eV.", "Up to 8 eV, the mean ε₂, smoothed, has peaks of 18 at 1.5 eV and 4.3 at 4.5 eV.", "Light of 589 nm lies above the direct gap, so the index there is the real part of a complex one, which we haven't tested and which can change fast with the wavelength. The mean index doesn't rise from 656 nm to 486, where it is 3.36 and 0.85, so it has no Abbe number.", "Sunlight (AM1.5G) offers 34.8 mA/cm² above the band gap of 1.35 eV, of which a film 500 nm thick on a mirror, with no reflection at its front, absorbs 33.9. With only the radiative loss of a perfect absorber with that gap, a film's efficiency would be 32.8%. That is as uncertain as the absorption near the edge.", "The shift exceeds the gap that it corrects, so the strength of the absorption near the edge is uncertain. Where that absorption is strong, the index is uncertain too, even at long wavelengths. In a magnet one shift for all transitions is crude, and those within an ion's own shell, which colour many such crystals, are missing. Its magnetic order, with its orbitals, has less symmetry than the given structure, and so adds to any difference between polarisations. Domains, or warmth, would average that part out. If p, d or f levels of Ir form a band edge, spin–orbit coupling mixes them, which can brighten a weak or forbidden transition, though not one that parity forbids.", "The order of its spins splits polarisations that the given structure makes alike, so the spread of the onsets is unsure, and the birefringence may owe something to that order.", "HSE06 can hold up moments and open a false gap in a compound of a 4d or 5d metal that is really a metal, as many ruthenates and molybdates are.", "The remaining notes are on the crystal's structure and ground state.", "The magnetic order is undecided, since the states that were compared may fill their orbitals differently.", "In its magnetic order, a distortion strains the crystal by up to 1.7% and shifts atoms by up to 0.04 Å, which is averaged out in the structure that is given.", "Without a U, the gap in r²SCAN of a compound with moments on an open d shell can be several times too narrow.", "By the formula's charges, its Ir has four 5d electrons, and in an octahedron spin–orbit coupling usually leaves such an ion with no moment (J = 0). So the real crystal may well have no moments on Ir, and no order of them. In our tests K₂OsBr₆ and Ba₂YIrO₆ kept their moments even with the coupling, though both are really non-magnetic (Warzanowski et al., doi:10.1103/PhysRevB.108.125120, 2023; and Hammerath et al., arXiv:1707.06027, 2017)."]}, "run_times": {"this_property": ["HSE06 single point with band energies (18 atoms, 32 k-points, bands at 5 k-points, spin-polarised): 4.0 min on 16 vCPUs (AMD EPYC).", "r²SCAN single point with independent-particle optics, 2 runs (18 atoms, 150 k-points, spin-polarised): 13 s (1 k-point for the optics, 52 empty bands) and 4.3 min (85 empty bands) on 16 vCPUs (AMD EPYC).", "Together these used 2.2 vCPU-hours."]}}